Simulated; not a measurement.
{"formula": "Sc2(CN2)3", "space_group": "C2/m", "property": "elastic stiffness", "method": {"name": "r²SCAN, from the stresses under strains of about 1% with the atoms relaxed, at 0 K", "program": "dft", "known_error": "In our tests of r²SCAN on semiconductors and insulators without moments, the bulk modulus was typically 6% from the measured one (167 crystals), and the shear modulus 4%, mostly too high (57)."}, "notes": ["The constants are the independent ones, in Voigt's notation, with x along a and y in the plane of a and b.", "The first three moduli are a polycrystal's, as Hill's means of Reuss's and Voigt's bounds, and they give the sound speeds and the Debye temperature. The hydrostatic bulk modulus is a single crystal's, in the limit of zero pressure. The minimum conductivity is Cahill's estimate of what vibrations alone would carry in the same solid fully disordered, at high temperature, and isn't the crystal's.", "An elastically stable crystal can still have unstable vibrations.", "The remaining notes are on the crystal's structure and ground state.", "The gap in r²SCAN is typically 20 to 30% too narrow, by our tests."], "caution": "Some of these results are doubtful; see the notes after them.", "values": {"bulk_modulus_GPa": 126, "shear_modulus_GPa": 58.0, "young_modulus_GPa": 151, "poisson_ratio": 0.3, "elastically_stable": true, "elastic_constants_GPa": {"C11": 163, "C12": 78.5, "C13": 86.8, "C22": 153, "C23": 67.7, "C33": 488, "C44": 32.3, "C55": 44.0, "C66": 71.4, "C15": 20.5, "C25": 8.6, "C35": 1.7, "C46": 0.6}, "density_g_per_cm3": 2.9, "hydrostatic_bulk_modulus_GPa": 110, "bulk_modulus_bounds_GPa": [110, 141], "shear_modulus_bounds_GPa": [48.4, 67.7], "universal_anisotropy_index": 2.3, "bulk_over_shear_modulus": 2.17, "young_moduli_along_x_y_z_GPa": [111, 114, 434], "linear_compressibilities_along_x_y_z_per_TPa": [3.99, 4.31, 0.75], "longitudinal_sound_speed_km_per_s": 8.37, "transverse_sound_speed_km_per_s": 4.47, "mean_sound_speed_km_per_s": 5.0, "debye_temperature_K": 670, "minimum_lattice_thermal_conductivity_W_per_m_K": 2.0}, "structure": {"cell": {"a": 13.624, "b": 3.507, "c": 5.061, "beta": 95.84}, "sites": [["Sc", "4i", 0.1331, 0, 0.5651], ["C", "2a", 0, 0, 0], ["C", "4i", 0.3287, 0, 0.9074], ["N", "4i", 0.0131, 0, 0.2424], ["N", "4i", 0.3087, 0, 0.6628], ["N", "4i", 0.3449, 0, 0.1455]], "relaxed_in": "r²SCAN", "starting_structure": "a calculated one from the Alexandria database"}, "ground_state": {"method": "r²SCAN", "program": "dft", "energy_above_hull_meV_per_atom": 66, "magnetic_order": "none"}, "notes_on_the_results": {"notes": ["The crystal is so anisotropic that its polycrystal's shear modulus, and what follows from that, is only a rough guide.", "The remaining notes are on the crystal's structure and ground state.", "The crystal lies 66 meV per atom above another structure of this formula, one from the Materials Project in space group R-3c."]}, "run_times": {"this_property": ["r²SCAN relaxation in a fixed cell for the elastic constants, 9 runs (11 atoms, 162 k-points): from 5 s (1 step) to 13 s (6 steps) on 16 vCPUs (AMD EPYC), summing to 96 s."]}}